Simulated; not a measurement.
{"material": "amorphous Mg₃₅Si₃₀B₂₇Al₈ oxide", "nominal_atomic_percent": {"Al": 3.23, "B": 10.91, "Mg": 14.14, "O": 59.6, "Si": 12.12}, "how_its_cells_were_made": "The learned potential PET-MAD-S 1.6 cooled 6 melts of about 99 atoms (starting temperature 3900 to 4200 K) at 110 to 120 K/ps, with its pressure corrected to DFT's, to 45% of their starting temperature, and then to 300 K in a few ps. VASP, in r²SCAN+rVV10 without spin, then relaxed each glass's atoms and volume at 0 K. Springs kept the hot anions from pairing. So fast a quench leaves more disorder than a real glass has, and the composition may really crystallise or unmix.", "caution": "Some of these results are doubtful; see the notes after them.", "cell": "Number 3 of 6. One cell's values scatter about the glass's.", "atoms_in_the_cell": {"Al": 3, "B": 11, "Mg": 14, "O": 59, "Si": 12}, "structure": {"method": "A learned potential's quench, last relaxed in r²SCAN+rVV10 by our DFT code.", "cubic_cell_side_angstrom": 10.569, "positions_angstrom": {"Al": [[2.46, 2.99, 2.94], [0.9, 9.75, 9.75], [0.66, 0.92, 4.85]], "B": [[0.8, 1.58, 0.68], [3.14, 2.95, 7.34], [7.55, 6.66, 1.69], [8.88, 5.38, 8.91], [1.39, 9.38, 6.96], [1.19, 7.34, 0.02], [4.18, 10.27, 1.02], [9.66, 5.2, 7.1], [3.33, 5.66, 3.49], [5.23, 9.17, 4.16], [10.37, 0.92, 7.15]], "Mg": [[0.75, 3.54, 5.78], [1.81, 7.31, 4.62], [6.75, 4.7, 6.69], [10.31, 2.44, 2.64], [6.18, 6.41, 4.59], [2.84, 7.69, 8.14], [8.81, 1.21, 9.97], [5.65, 7.63, 10.23], [9.19, 5.7, 4.3], [6.08, 0.46, 10.23], [5.46, 1.73, 7.38], [3.36, 7.87, 1.43], [3.05, 2.02, 9.98], [1.66, 4.96, 8.68]], "O": [[8.25, 4.35, 9.62], [4.08, 3.62, 6.5], [1.79, 9.48, 8.27], [7.33, 4.57, 4.86], [8.01, 7.21, 4.96], [7.79, 10.34, 0.36], [3.44, 10.05, 2.19], [3.07, 7.03, 3.12], [4.67, 3.95, 1.17], [6.6, 5.71, 1.58], [4.31, 0.89, 0.4], [5.95, 0.07, 8.24], [1.87, 8.34, 6.27], [1.43, 0.8, 10.31], [3.75, 1.89, 3.35], [4.83, 9.16, 0.59], [6.59, 3.31, 2.73], [4.88, 5.33, 3.46], [10.03, 1.66, 0.83], [8.9, 6.65, 9.53], [7.24, 7.93, 1.24], [10.32, 1.88, 6.16], [1.59, 2.37, 1.5], [4.18, 6.41, 0.17], [9.59, 8.83, 1.9], [8.75, 6.38, 2.28], [9.89, 0.72, 3.67], [9.9, 0.89, 8.37], [0.46, 6.72, 1.02], [6.76, 3.1, 7.71], [7.63, 1.76, 4.5], [9.86, 9.06, 9.63], [7.0, 2.15, 10.09], [4.72, 8.22, 8.45], [10.25, 4.96, 8.33], [8.35, 5.51, 7.45], [8.46, 9.91, 5.35], [3.04, 5.85, 7.57], [1.86, 3.36, 7.36], [6.51, 8.71, 6.46], [9.17, 3.73, 3.42], [4.68, 10.29, 4.5], [7.17, 8.45, 9.02], [10.22, 5.12, 5.89], [5.67, 8.1, 3.74], [7.57, 10.15, 2.92], [2.94, 5.61, 5.0], [5.61, 4.57, 9.47], [1.72, 8.61, 0.34], [5.33, 5.9, 6.24], [1.51, 6.78, 9.43], [3.66, 1.92, 8.07], [2.97, 4.04, 9.87], [9.03, 8.23, 7.25], [2.06, 10.56, 4.32], [0.12, 7.05, 3.69], [1.19, 2.56, 4.14], [0.55, 10.39, 6.46], [2.62, 4.67, 2.82]], "Si": [[6.9, 3.53, 9.28], [8.06, 8.45, 5.96], [4.26, 4.82, 10.41], [7.7, 3.31, 3.91], [3.85, 5.29, 6.33], [6.0, 9.05, 7.96], [3.4, 0.36, 3.57], [10.14, 7.32, 2.22], [5.66, 4.54, 2.27], [8.08, 9.36, 1.57], [8.81, 8.12, 8.87], [8.38, 0.36, 4.11]]}}, "density": {"method": "The volume that VASP's r²SCAN+rVV10 gave after the learned potential's quench.", "known_error": "It was 4% from the measured density (root mean square) in 45 oxide glasses and dense films.", "g_per_cm3": 2.56}, "thermal_conductivity": {"method": "Calculated by the harmonic theory of Allen and Feldman, in r²SCAN+rVV10 without spin, by our plane-wave PAW DFT code. That relaxed the cell's atoms again at its volume, to 0.003 eV/Å, and found its force constants by perturbation theory, at 500 eV and Γ. They were interpolated to 4×4×4 wavevectors, with the long-ranged forces of the Born charges. A mode's diffusivity sums its couplings to the others by the heat flux, and we gave that sum's delta function a Gaussian's standard deviation of 1.5 meV, which is four spacings of the lower half of the modes. The modes have Bose–Einstein statistics, and the structure is frozen at every temperature. Anharmonicity, the long free paths of sound waves, any electrons' heat and a film's interfaces are left out.", "known_error": "It usually reads low, and it failed its check on films. For about 55 bulk oxide glasses at room temperature, it gave a median 0.8 of the measured value, and 0.65 to 1.1 for eight in ten. About a quarter of those were measured as diffusivities, which we multiplied by our own heat capacities. For 19 oxide and nitride films the median was 0.8 too, but that range was 0.5 to 1.6, and it predicted the changes between one laboratory's films no better than assuming none. In–Zn and In–Ga–Zn oxides read 0.45 to 0.75, and no oxide of Hf or Zr could be checked. Other temperatures are nearly unchecked, and the cold values can be much lower still, as Si₃N₄'s was at 100 K.", "at_300_k_w_per_m_k": 0.924, "along_x_y_and_z_at_300_k_w_per_m_k": [0.906, 0.946, 0.918], "by_temperature_w_per_m_k": {"100 K": 0.447, "150 K": 0.64, "200 K": 0.771, "250 K": 0.86, "300 K": 0.924, "400 K": 1.01, "500 K": 1.05, "600 K": 1.08}}, "dielectric_response": {"method": "Perturbation theory in r²SCAN+rVV10 by our DFT code, on a shifted 2×2×2 mesh, with the ions' part from the harmonic modes at Γ. One soft mode can dominate that part in a cell.", "known_error": "These weren't themselves checked against measurements. In 356 oxide cells both constants were a median 2% above those of a method in VASP, whose static constant erred by about 25% against measured oxides. That one was 1.6 to 1.8 times too high for five of nine films with much La or Zr, and only 0.4 to 0.6 of the four highest measured constants, those of Nb₂O₅, SrTa₂O₆, LaLuO₃ and a bismuth borate.", "electronic_dielectric_constant": 2.45, "static_dielectric_constant": 5.75, "mean_born_charges_e": {"Al": 2.73, "B": 2.07, "Mg": 2.02, "O": -1.64, "Si": 3.1}}, "notes_on_the_results": {"caution": ["In this cell, as last relaxed in r²SCAN+rVV10 by our DFT code, boron has only two neighbours within 2 Å at 1 of 11 sites. The learned potential's fast quench often leaves such atoms, which a real glass needn't have. In r²SCAN+rVV10, cells with them typically have a harmonic mode at 1,800 to 2,100 cm⁻¹, which cells without them lack."]}, "run_times": ["r²SCAN+rVV10 relaxation, perturbation theory with a field and Allen–Feldman sums in our DFT code (99 atoms): 365 s on 16 vCPUs (AMD EPYC)."]}